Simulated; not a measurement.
{"formula": "HfPt3Zn2", "space_group": "P-3m1", "property": "orbital make-up of the electronic states", "method": {"name": "r²SCAN, with Löwdin's projections of the states", "program": "our DFT code", "known_error": "In our tests on 61 crystals, our DFT code and VASP agreed within 0.05 eV on a centre and 1 point on a share nine times in ten, but another choice of orbitals often changes a share by 10 to 60% of itself, and typically moves a centre by 0.1 eV, or by 0.3 for an early metal's d and 0.7 for a metal's p."}, "notes": ["Our DFT code projects the states on free atoms' orbitals, made orthogonal by Löwdin's method, and our own script averages over energy, so counts and shares are approximate.", "A shell's centre is the mean energy of the middle 80% of its filled states, over all its element's atoms, and its marks are the means around their 10% and 90% points. Its count includes its share of the bonds, so a formally empty shell has one too.", "In our tests against measurement (in arXiv:1505.05245 and arXiv:2007.11150), r²SCAN put the d states of Zn and Cd 1.6 to 3.2 eV too high.", "Energies are from the Fermi level, and states are counted down to −12 eV, or −17 for Hf 5d and Zn 3d. A shell may have gaps between its marks, so its centre is a mean and needn't be a level. Weight in a distant band can pull a mark far out, and the centre too.", "Densities of states are of both spins, and are converged to about 5%, except beside narrow peaks and in dips. Those at the Fermi level are averaged over about 0.1 eV, so beside a steep edge they take in its tail.", "The rest of the states lies in shells that aren't named, such as most elements' outer s, or in no orbital, as between the atoms. Most metals' empty p shells aren't projected on, so their neighbours' counts and shares take in part of that weight.", "These states are calculated without spin–orbit coupling, which would split Hf 5d and Pt 5d."], "structure": {"cell": {"a": 4.432, "c": 11.013}, "sites": [["Hf", "2d", "1/3", "2/3", 0.1737], ["Pt", "2c", 0, 0, 0.2689], ["Pt", "2d", "1/3", "2/3", 0.4221], ["Pt", "2d", "1/3", "2/3", 0.9216], ["Zn", "1a", 0, 0, 0], ["Zn", "1b", 0, 0, 0.5], ["Zn", "2d", "1/3", "2/3", 0.6647]], "relaxed_in": "r²SCAN", "starting_structure": "a calculated one from the Alexandria database"}, "values": {"filled_shells": {"Hf 5d": {"electrons_per_atom": 3.1, "centre_eV": -3.77, "lower_mark_eV": -6.7, "upper_mark_eV": -0.6}, "Pt 5d": {"electrons_per_atom": 9.1, "centre_eV": -3.75, "lower_mark_eV": -5.9, "upper_mark_eV": -1.9}, "Zn 3d": {"electrons_per_atom": 10.0, "centre_eV": -7.58, "lower_mark_eV": -7.9, "upper_mark_eV": -6.5}}, "states_at_the_fermi_level_per_eV_per_atom": 0.37, "mean_states_per_eV_per_atom_in_ranges_from_the_fermi_level": {"−1.5 to 0 eV": 0.37, "−0.3 to 0 eV": 0.39, "0 to 0.3 eV": 0.4, "0 to 1.5 eV": 0.39}, "shares_at_the_fermi_level_percent": {"Pt 5d": 36, "Hf 5d": 27, "Zn 3d": 1, "the rest": 36}, "states_at_the_fermi_level_per_eV_per_atom_of_its_element": {"Hf 5d": 0.61, "Pt 5d": 0.27, "Zn 3d": 0.007}}, "ground_state": {"method": "r²SCAN", "program": "our DFT code", "energy_above_hull_meV_per_atom": 75, "magnetic_order": "none"}, "notes_on_the_results": {"notes": ["Within 1.5 eV of the Fermi level the density of states, per eV and atom and averaged over about 0.1 eV, is highest (0.61) at −0.50 eV. Within 1.5 eV of the Fermi level it is lowest (0.18) at −0.95 eV."]}, "run_times": {"this_property": ["Our DFT code, r²SCAN single point with density of states (12 atoms, 324 k-points, 1,734-point k-mesh for the density of states): 20 s on 16 vCPUs (AMD EPYC)."]}}